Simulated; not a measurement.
{"formula": "RbI", "space_group": "Fm-3m", "property": "the optical frequencies, with the atoms that move in each", "method": {"name": "lattice dynamics at Γ, starting from the crystal as relaxed in HSE06+D3", "program": "our DFT code", "run_in": "HSE06+D3", "as_run": ["Our DFT code calculated the vibrations at Γ by perturbation theory in HSE06+D3, for the relaxed crystal."], "in_general": "The harmonic frequencies at the zone centre of the primitive cell are calculated in the ground state's own method and magnetic order, for a metal or an insulator. They leave out the longitudinal shift, anharmonicity and the rest of the zone, so they can't show that a crystal is stable. Against 15 or more crystals' measurements, r²SCAN's and HSE06's highest frequency was typically 2 or 3% off, more if soft. Our DFT code gives the force constants, or VASP the forces on displaced atoms, from which our own scripts take them. The scripts impose the crystal's symmetry and the acoustic sum rule, and find the modes."}, "notes": ["Our DFT code calculated the vibrations at Γ by perturbation theory in HSE06+D3, for the relaxed crystal."], "structure": {"cell": {"a": 7.211}, "sites": [["Rb", "4a", 0, 0, 0], ["I", "4b", 0.5, 0.5, 0.5]], "relaxed_in": "HSE06+D3", "starting_structure": "a measured one from the Crystallography Open Database"}, "values": {"lowest_optical_vibration_at_Γ_in_cm⁻¹": 85, "highest_vibration_at_Γ_without_the_longitudinal_shift_in_cm⁻¹": 85}, "notes_on_the_results": {"notes": ["Optical vibrations at Γ in cm⁻¹: 85 (×3). Its kinetic energy is 60% Rb and 40% I. In a polar crystal these are the transverse frequencies.", "Each element's frequency in cm⁻¹, if one of its atoms moved in every primitive cell, all in step, with the other atoms held, as a root mean square over sites and directions: Rb 65 and I 54. The root mean square of all the frequencies at Γ, with the three acoustic ones as zero, is 60 cm⁻¹."]}, "run_times": {"this_calculation": ["Our DFT code, HSE06+D3 DFPT Γ-point phonons with their ground state (2 atoms, 5×5×5 k-mesh): 33 s on 16 vCPUs (Intel Xeon)."]}}